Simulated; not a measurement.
{"formula": "Cs2Ag2TiS4", "space_group": "P4_2/mcm", "property": "an insulator's quasiparticle gap, with spin–orbit coupling", "method": {"name": "G₀W₀ with spin–orbit coupling, starting from the crystal as relaxed in r²SCAN+rVV10", "program": "dft", "run_in": "G₀W₀ with spin–orbit coupling", "as_run": ["G₀W₀ from r²SCAN, by the DFT code, on the structure that r²SCAN+rVV10 relaxed in the DFT code, with the screening's full dependence on frequency and without phonons. Each band edge is then moved as spin–orbit coupling moves it in r²SCAN."], "by_quantity": ["band gap, least direct gap: G₀W₀ from r²SCAN, plus r²SCAN's shift by spin–orbit coupling"], "in_general": "One step of many-body perturbation theory corrects the band edges, usually r²SCAN's. With elements beyond Ni, each then moves as spin–orbit coupling moves it in r²SCAN. Excitons and phonons are left out. On 23 heavy-atom crystals it missed measured gaps by 0.2 eV on average and 0.9 at worst, mostly too wide. Beyond those, CsF's was 0.8 too narrow. Those tests extrapolated the basis, where this calculation takes the DFT code's correction for it, and their errors needn't hold where compact d or f levels form a band edge. The DFT code calculates the quasiparticle levels, and r²SCAN's with and without the coupling. Our own scripts extrapolate the first in k-points, apply the DFT code's correction for the incomplete basis, interpolate them onto the crystal's denser bands, and add the coupling's effect.", "caveats": ["No parameter was fitted to measurement, but r²SCAN is G₀W₀'s usual start here because it came nearest to measured gaps in tests, which may have included this crystal."]}, "notes": ["G₀W₀ from r²SCAN, by the DFT code, on the structure that r²SCAN+rVV10 relaxed in the DFT code, with the screening's full dependence on frequency and without phonons. Each band edge is then moved as spin–orbit coupling moves it in r²SCAN."], "caution": "Some of these results are doubtful; see the notes after them.", "structure": {"cell": {"a": 6.005, "c": 13.597}, "sites": [["Cs", "4i", 0.2714, 0.2714, 0], ["Ag", "4e", 0, 0.5, 0.25], ["Ti", "2b", 0, 0, 0.25], ["S", "8o", 0.2158, 0.2158, 0.3513]], "relaxed_in": "r²SCAN+rVV10", "starting_structure": "a measured one from the Crystallography Open Database"}, "values": {"band_gap_by_G₀W₀_plus_r²SCAN's_shift_by_spin–orbit_coupling_in_eV": 3.0, "least_direct_gap_by_G₀W₀_plus_r²SCAN's_shift_by_spin–orbit_coupling_in_eV": 3.37, "excess_of_the_least_direct_gap_over_the_band_gap_by_G₀W₀_plus_r²SCAN's_shift_by_spin–orbit_coupling_in_eV": 0.36}, "notes_on_the_results": {"notes": ["Band gap in G₀W₀, with spin–orbit coupling: 3.00 eV, indirect, from M to Γ. The least direct gap is 3.37 eV, at M. Without the coupling the band gap is 3.01 eV. The steps and the error that follow are of that gap.", "In r²SCAN without rVV10, G₀W₀'s two edge states lie 1.77 eV apart. With bare exact exchange in place of r²SCAN's exchange and correlation they would lie 9.8 eV apart, so screening takes back 6.8 eV. The quasiparticles' weights Z are 0.77 at the top and 0.76 at the bottom.", "Convergence: 18 k-points, with the screening and the empty bands cut off at 100 eV, give an unconverged 2.88 eV between the final edge states. Extrapolating the mesh, from 9 and 18 points, changes that by 0.00 eV. The DFT code's own correction for the incomplete basis, taken from two further runs on that finer mesh, one without it and one with it and with the program's own choice of bands and screening cutoff, changes those states' separation by +0.13 eV. An edge lies between the mesh's points, where the correction is interpolated. The numerical error is about ±0.26 eV, mostly from the basis. That error's share from the basis isn't measured for this crystal, but is taken as 40% of the correction, and at least 0.25 eV.", "The compact d levels of Ag and Ti converge very slowly with the basis in GW, so where they form a band edge, the gap rests on the DFT code's correction for that basis, and may be off by a few tenths of an eV. But its accuracy isn't established for Ti, where the error may be larger."], "on_the_method": {"caveats": ["The compact d levels of Ag and Ti converge very slowly with the basis in GW, so where they form a band edge, the gap rests on the DFT code's correction for that basis, and may be off by a few tenths of an eV. But its accuracy isn't established for Ti, where the error may be larger.", "An edge lies between the mesh's points, where the correction is interpolated. The numerical error is about ±0.26 eV, mostly from the basis. That error's share from the basis isn't measured for this crystal, but is taken as 40% of the correction, and at least 0.25 eV."], "uncertainty_of_the_calculation": {"band gap": "0.26 eV"}}}, "run_times": {"this_calculation": ["G₀W₀@r²SCAN quasiparticle energies with their ground state (18 atoms, 9 k-points, 1,205 bands, 100 eV screening cutoff): 36 s on 4 vCPUs (AMD EPYC).", "G₀W₀@r²SCAN quasiparticle energies with their ground state (18 atoms, 18 k-points, 1,205 bands, 100 eV screening cutoff): 2.2 min on 16 vCPUs (Intel Xeon).", "G₀W₀@r²SCAN quasiparticle energies without the basis correction, with their ground state (18 atoms, 18 k-points, 1,205 bands, 100 eV screening cutoff): 1.7 min on 16 vCPUs (Intel Xeon).", "G₀W₀@r²SCAN quasiparticle energies with the basis correction, with their ground state (18 atoms, 18 k-points, 693 bands, 100 eV screening cutoff): 70 s on 16 vCPUs (Intel Xeon).", "r²SCAN+rVV10 single point with band energies (18 atoms, 18 k-points, bands at 4 k-points): 7 s on 4 vCPUs (AMD EPYC).", "r²SCAN single point, 2 runs (18 atoms): 7 s (18 k-points) and 11 s (72 k-points) on 4 vCPUs (AMD EPYC).", "r²SCAN single point with band energies (18 atoms, 18 k-points, bands at 30 k-points): 36 s on 16 vCPUs (Intel Xeon).", "r²SCAN single point with band energies (18 atoms, 18 k-points, bands at 11 k-points): 7 s on 4 vCPUs (AMD EPYC).", "r²SCAN+SOC single point with band energies (18 atoms, 18 k-points, with a search for the band edges over many further k-points): 84 s on 16 vCPUs (Intel Xeon).", "Together these used 2.0 vCPU-hours."]}}